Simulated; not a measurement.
{"material": "amorphous SiO₂/largely crystalline HfO₂ with an oxide layer of 50% Lu and 50% Sc", "family": "dipole layers between amorphous silica and largely crystalline hafnia", "design": {"dopant": "Sc", "codopant": "Lu", "share": 50}, "added_cations_1e14_per_cm2": {"Lu": 3.63, "Sc": 3.63}, "method": "Learned potentials made this structure. NEP89 quenched the two films, and PET-MAD relaxed them, and then, with every mass set to 25 u, melted the middle of the stack at 5000 K, held it at 3200 K for 4.5 ps, cooled it to 1400 K in 9 ps and then to 100 K, and relaxed it. r²SCAN at 500 eV (PAW, Γ point, dipole correction) then relaxed it for up to 12 steps, towards 0.12 eV/Å. Atoms tagged 0 stayed where the potentials put them, and those tagged 2 moved as one body. The undoped stacks' and crystalline oxides' values were calculated beforehand in the DFT code, with the same PAW files. A threshold shift is the vacuum step of a blank, which is the same stack with a layer of HfO₂, less this stack's.", "check_against_measurements": "This method missed its check: for six elements, differences between mean shifts were 0.32 V off, where 0.25 was allowed and predicting no change gives 0.44. That supports a large change's direction, and not its size. The other quantities are unchecked. No measured shift was compared for Lu. Measured with Sc alone, in other stacks: −0.05 V for a whole film of its oxide, with fixed charge taken out (Adachi et al., ECS Transactions 11(4), 157, 2007).", "limits": "There is no silicon channel, gate metal or fixed charge, and the layer was put at the interface by hand. The potentials have no explicit long-range electrostatics. PET-MAD's energies favour large dipoles more than r²SCAN's do, so it probably exaggerates differences between layers. The slab's free faces can set its gap. The melt's height is fixed by an assumed volume for each oxide, which the added thickness mostly repeats.", "note": "This is one small glass. Its step scatters from glass to glass by 0.6 to 1.2 V, depending on the layer, so only the mean of many is a prediction. A state's shares are as the DFT code divides it among the atoms, and another division would give other shares.", "zero_of_the_shifts": "The blank only adds HfO₂ to HfO₂, which should shift nothing, yet its vacuum step lies 0.26 ± 0.05 V from that of the stack with no layer, for an unknown cause. So the zero of these shifts is unsure by about that much, and those from the blank were mostly more negative than the measured ones. This layer's mean shift is negative from the blank and positive from the stack with no layer, so the calculation doesn't show which way it moves a threshold.", "threshold_shift_of_all_cells_V": {"mean": -0.151, "standard_error": 0.079, "cells": 128, "mean_from_the_stack_with_no_layer": 0.113}, "r2SCAN": {"vacuum_step_hafnia_less_silica_eV": -1.157, "slab_gap_eV": 4.527, "highest_filled_state_shares": {"O": 0.95, "Si": 0.0, "Hf": 0.04, "Lu": 0.01, "Sc": 0.0}, "lowest_empty_state_shares": {"O": 0.39, "Si": 0.0, "Hf": 0.5, "Lu": 0.01, "Sc": 0.1}, "threshold_shift_V": -0.683, "largest_force_left_eV_per_angstrom": 0.104, "dopants": {"Lu": {"effective_coordination_number": 5.04, "oxygen_bond_angstrom": 2.191, "share_of_its_oxygens_on_Si": 0.37, "share_of_its_oxygens_on_Hf": 0.58}, "Sc": {"effective_coordination_number": 4.52, "oxygen_bond_angstrom": 2.047, "share_of_its_oxygens_on_Si": 0.5, "share_of_its_oxygens_on_Hf": 0.61}}, "Si_O_Si_bridges": 41, "oxygens_on_one_Si": 14, "O_O_bonds": 0}, "structure_from_the_learned_potentials": {"cell_angstrom": [10.5, 10.5, 29.0], "elements": "O Si O Si O O Si Si O Si O Si O O O O Si O O O O Si Si O O O Si O O O O O Si O O O O Si O O O O Si O O Si Si Si O O O Si O O Si O O O O O O Si Si O O O O O Si Si Si Si O Hf O O Hf O O O Hf Hf O O O Hf O Hf O Hf O O Hf O O O O Hf O O O O O Hf Hf O O Hf Hf O O Hf Hf O Hf O O Hf O O O O O O O O Hf O Hf O Hf O O O O O O Hf O O O Hf Hf Hf Lu Lu O Lu O O Sc O Sc O Sc O O O O O Lu O Sc O", "tags": "00111000011111000101011110011001010101110110101111110011011000000000001111222222211212111121222212111111212122222222212111122221112212121111211111111111111111111111", "positions_angstrom": [[10.264, 2.8, 5.541], [2.263, 7.018, 7.085], [5.33, 5.201, 12.516], [6.535, 1.762, 13.154], [4.018, 6.797, 10.836], [3.798, 2.827, 8.33], [10.419, 5.594, 7.581], [8.931, 3.667, 6.05], [3.517, 6.931, 6.082], [7.661, 6.493, 14.75], [6.354, 2.915, 9.385], [4.745, 2.832, 9.616], [10.486, 8.096, 13.147], [3.221, 9.709, 12.703], [2.628, 7.058, 8.666], [5.298, 7.05, 7.906], [6.586, 6.3, 8.498], [0.878, 0.21, 11.157], [7.691, 7.498, 8.563], [9.238, 6.78, 10.905], [1.378, 5.684, 6.902], [1.528, 4.79, 12.297], [4.811, 9.793, 12.61], [8.259, 6.77, 13.278], [8.955, 2.553, 9.994], [4.754, 1.205, 6.389], [3.985, 2.627, 6.726], [7.14, 0.649, 10.36], [7.007, 2.725, 11.919], [5.816, 10.239, 8.359], [1.142, 0.468, 6.171], [6.197, 5.839, 14.836], [9.658, 3.0, 8.611], [4.02, 5.385, 15.96], [2.437, 2.69, 6.177], [1.778, 5.681, 10.94], [10.167, 6.987, 8.357], [9.723, 6.818, 12.491], [4.269, 4.079, 10.504], [1.043, 9.905, 16.077], [7.506, 3.908, 5.263], [4.515, 1.302, 10.225], [5.671, 0.092, 9.955], [3.308, 9.922, 7.481], [0.108, 5.47, 12.844], [5.055, 7.336, 6.319], [0.676, 9.532, 10.099], [9.118, 7.57, 9.467], [6.268, 5.763, 10.002], [5.639, 8.977, 13.772], [9.607, 9.05, 9.898], [4.991, 5.495, 10.99], [1.452, 8.335, 6.577], [1.031, 9.946, 8.578], [2.497, 6.968, 10.271], [1.556, 3.235, 11.968], [5.306, 8.948, 6.095], [1.632, 8.29, 10.635], [7.398, 7.888, 15.55], [5.923, 6.235, 5.453], [10.247, 4.506, 8.763], [1.723, 9.815, 7.156], [6.281, 4.722, 6.024], [6.855, 5.044, 7.514], [4.933, 3.802, 6.096], [8.547, 2.899, 7.432], [9.44, 5.187, 6.359], [0.447, 2.175, 8.026], [0.943, 2.064, 6.456], [4.836, 10.209, 7.054], [9.816, 6.114, 16.674], [7.433, 2.24, 10.416], [9.283, 5.418, 18.094], [2.324, 1.073, 16.154], [0.566, 6.411, 23.673], [0.561, 8.852, 23.735], [9.316, 2.465, 23.312], [2.312, 6.46, 21.715], [4.062, 6.41, 23.672], [2.313, 1.212, 21.731], [2.312, 7.706, 23.304], [4.19, 4.091, 17.791], [6.094, 2.754, 17.666], [9.312, 9.185, 21.922], [5.655, 0.185, 18.132], [5.815, 2.464, 23.312], [3.952, 0.106, 20.108], [5.574, 1.378, 16.281], [5.522, 8.128, 17.668], [2.388, 6.599, 19.563], [5.81, 6.464, 21.714], [2.342, 0.06, 18.121], [0.565, 5.047, 22.196], [2.313, 3.93, 21.915], [7.564, 8.853, 23.737], [0.564, 3.609, 23.731], [1.91, 1.008, 14.2], [9.313, 7.708, 23.305], [7.559, 0.038, 19.927], [3.905, 2.673, 16.22], [5.862, 5.256, 18.075], [3.844, 2.67, 19.24], [2.41, 5.044, 18.212], [9.329, 6.725, 19.708], [4.063, 10.299, 22.213], [7.128, 10.496, 16.111], [9.316, 6.46, 21.718], [0.531, 3.929, 18.349], [7.564, 10.3, 22.215], [5.815, 3.935, 21.917], [7.565, 1.167, 23.69], [2.314, 2.462, 23.313], [0.563, 10.299, 22.213], [9.317, 3.93, 21.913], [7.567, 5.047, 22.194], [0.567, 1.165, 23.689], [4.061, 8.851, 23.733], [9.299, 1.381, 19.555], [4.065, 1.165, 23.688], [5.138, 0.921, 12.823], [4.137, 5.373, 20.035], [9.315, 2.828, 18.027], [0.548, 0.066, 19.96], [5.814, 9.189, 21.925], [7.567, 3.61, 23.727], [5.814, 1.216, 21.731], [5.813, 7.707, 23.304], [5.298, 9.465, 11.058], [7.382, 9.547, 18.095], [9.286, 10.282, 18.053], [4.063, 5.046, 22.196], [2.312, 9.185, 21.922], [7.565, 5.406, 20.088], [9.314, 1.211, 21.732], [0.464, 7.845, 19.592], [7.562, 6.412, 23.668], [4.064, 0.007, 16.12], [0.633, 9.243, 18.012], [0.548, 5.326, 20.017], [7.645, 2.633, 19.912], [4.063, 3.608, 23.729], [5.8, 6.625, 19.538], [2.216, 1.452, 19.617], [3.998, 9.32, 18.477], [1.601, 9.169, 14.073], [5.753, 1.634, 19.682], [6.042, 2.629, 14.471], [5.01, 7.562, 15.599], [10.056, 7.655, 17.017], [8.722, 5.638, 15.599], [7.534, 9.559, 14.432], [2.436, 7.997, 18.003], [4.849, 4.458, 14.221], [7.696, 0.718, 13.454], [2.235, 5.888, 15.31], [0.615, 5.209, 16.371], [4.142, 7.867, 19.872], [7.682, 7.829, 19.18], [2.631, 4.995, 13.559], [0.563, 2.636, 19.927], [2.284, 1.316, 12.147], [1.603, 2.407, 17.57], [7.624, 3.969, 18.49], [2.895, 7.705, 14.964]]}, "structure_after_r2SCAN": {"cell_angstrom": [10.5, 10.5, 29.0], "elements": "O Si O Si O O Si Si O Si O Si O O O O Si O O O O Si Si O O O Si O O O O O Si O O O O Si O O O O Si O O Si Si Si O O O Si O O Si O O O O O O Si Si O O O O O Si Si Si Si O Hf O O Hf O O O Hf Hf O O O Hf O Hf O Hf O O Hf O O O O Hf O O O O O Hf Hf O O Hf Hf O O Hf Hf O Hf O O Hf O O O O O O O O Hf O Hf O Hf O O O O O O Hf O O O Hf Hf Hf Lu Lu O Lu O O Sc O Sc O Sc O O O O O Lu O Sc O", "tags": "00111000011111000101011110011001010101110110101111110011011000000000001111222222211212111121222212111111212122222222212111122221112212121111211111111111111111111111", "positions_angstrom": [[10.264, 2.8, 5.541], [2.263, 7.018, 7.085], [5.278, 5.087, 12.47], [6.591, 1.83, 13.068], [3.952, 6.772, 10.877], [3.798, 2.827, 8.33], [10.419, 5.594, 7.581], [8.931, 3.667, 6.05], [3.517, 6.931, 6.082], [7.427, 6.542, 14.582], [6.36, 2.937, 9.334], [4.763, 2.851, 9.594], [10.191, 8.214, 13.018], [3.188, 9.892, 12.506], [2.628, 7.058, 8.666], [5.298, 7.05, 7.906], [6.586, 6.3, 8.498], [0.811, 0.164, 11.18], [7.691, 7.498, 8.563], [9.157, 6.739, 10.826], [1.378, 5.684, 6.902], [1.359, 4.805, 12.154], [4.774, 9.892, 12.498], [8.038, 6.794, 13.106], [8.972, 2.55, 9.986], [4.754, 1.205, 6.389], [3.985, 2.627, 6.726], [7.146, 0.688, 10.325], [7.027, 2.813, 11.847], [5.816, 10.239, 8.359], [1.142, 0.468, 6.171], [5.949, 5.95, 14.7], [9.658, 3.0, 8.611], [3.743, 5.543, 15.733], [2.437, 2.69, 6.177], [1.653, 5.697, 10.82], [10.167, 6.987, 8.357], [9.541, 6.859, 12.416], [4.213, 4.08, 10.452], [0.865, 10.027, 15.693], [7.506, 3.908, 5.263], [4.523, 1.326, 10.201], [5.685, 0.123, 9.929], [3.308, 9.922, 7.481], [0.032, 5.592, 12.82], [5.055, 7.336, 6.319], [0.637, 9.514, 10.086], [9.101, 7.573, 9.433], [6.223, 5.768, 9.991], [5.558, 9.011, 13.624], [9.578, 9.048, 9.876], [4.948, 5.477, 10.976], [1.452, 8.335, 6.577], [1.031, 9.946, 8.578], [2.46, 6.968, 10.258], [1.246, 3.279, 11.737], [5.306, 8.948, 6.095], [1.604, 8.294, 10.645], [7.271, 7.946, 15.392], [5.923, 6.235, 5.453], [10.247, 4.506, 8.763], [1.723, 9.815, 7.156], [6.281, 4.722, 6.024], [6.855, 5.044, 7.514], [4.933, 3.802, 6.096], [8.547, 2.899, 7.432], [9.44, 5.187, 6.359], [0.447, 2.175, 8.026], [0.943, 2.064, 6.456], [4.836, 10.209, 7.054], [9.63, 6.162, 16.337], [7.439, 2.276, 10.376], [9.113, 5.513, 17.775], [2.16, 1.196, 15.825], [0.356, 6.522, 23.309], [0.35, 8.964, 23.37], [9.105, 2.576, 22.947], [2.101, 6.572, 21.35], [3.851, 6.521, 23.307], [2.102, 1.324, 21.366], [2.101, 7.818, 22.939], [3.98, 4.243, 17.518], [5.887, 2.866, 17.363], [9.102, 9.296, 21.557], [5.458, 0.274, 17.815], [5.604, 2.576, 22.948], [3.731, 0.211, 19.755], [5.405, 1.461, 15.998], [5.323, 8.228, 17.375], [2.165, 6.724, 19.2], [5.599, 6.576, 21.349], [2.124, 0.158, 17.766], [0.354, 5.159, 21.832], [2.102, 4.042, 21.55], [7.353, 8.964, 23.372], [0.353, 3.721, 23.366], [1.779, 1.178, 13.891], [9.102, 7.82, 22.94], [7.371, 0.136, 19.575], [3.769, 2.829, 15.813], [5.669, 5.374, 17.724], [3.635, 2.758, 18.896], [2.173, 5.156, 17.896], [9.131, 6.825, 19.362], [3.852, 10.411, 21.848], [6.95, 10.568, 15.82], [9.105, 6.572, 21.353], [0.333, 4.024, 18.018], [7.354, 10.412, 21.85], [5.604, 4.047, 21.553], [7.354, 1.279, 23.325], [2.103, 2.574, 22.948], [0.352, 10.411, 21.849], [9.106, 4.042, 21.548], [7.356, 5.158, 21.829], [0.356, 1.277, 23.325], [3.851, 8.962, 23.368], [9.099, 1.475, 19.193], [3.854, 1.276, 23.324], [5.19, 0.985, 12.756], [3.944, 5.461, 19.638], [9.124, 2.91, 17.674], [0.343, 0.166, 19.604], [5.604, 9.3, 21.56], [7.356, 3.721, 23.363], [5.603, 1.328, 21.366], [5.602, 7.818, 22.939], [5.308, 9.477, 10.989], [7.185, 9.63, 17.752], [9.096, 10.354, 17.69], [3.852, 5.158, 21.831], [2.102, 9.297, 21.557], [7.36, 5.514, 19.729], [9.103, 1.323, 21.367], [0.266, 7.942, 19.192], [7.351, 6.524, 23.303], [3.879, 0.105, 15.818], [0.434, 9.334, 17.607], [0.332, 5.431, 19.684], [7.462, 2.742, 19.566], [3.852, 3.719, 23.364], [5.61, 6.747, 19.173], [2.005, 1.55, 19.263], [3.785, 9.433, 18.146], [1.413, 9.334, 13.685], [5.558, 1.75, 19.331], [6.071, 2.702, 14.356], [4.755, 7.671, 15.322], [9.903, 7.716, 16.598], [8.479, 5.612, 15.354], [7.508, 9.569, 14.214], [2.252, 8.094, 17.617], [4.656, 4.43, 14.172], [7.747, 0.762, 13.302], [1.994, 6.008, 14.968], [0.415, 5.25, 16.026], [3.915, 7.968, 19.531], [7.49, 7.923, 18.832], [2.518, 4.914, 13.353], [0.36, 2.734, 19.584], [2.234, 1.463, 11.893], [1.443, 2.53, 17.228], [7.434, 4.07, 18.132], [2.667, 7.802, 14.547]]}, "run_times": ["melt and quench of 2 cells with the learned potential PET-MAD, 64 runs (164 atoms): 2,068 to 5,318 s each on 4 vCPUs (AMD EPYC, Intel Xeon).", "r²SCAN relaxation, 128 runs (164 atoms): 130 to 958 s each on 16 vCPUs (AMD EPYC, Intel Xeon).", "HSE06 single point, 4 runs (164 atoms): 495 to 709 s each on 16 vCPUs (AMD EPYC)."]}